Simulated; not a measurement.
{"series": "Cl at the O vacancy of amorphous InGaZnO₄ in a stack of amorphous SiO₂ on amorphous InGaZnO₄, by its depth at interface 1, amorphous InGaZnO₄ under amorphous SiO₂", "what_changes": "its depth, and with it the local bonds and strain, which differ from site to site", "about": "These values are gathered from the members' own records, and the series may have further members that aren't given here. A pair of members is compared in the methods that have both. The methods disagree on it if two put it in opposite orders, each by more than any stated margin, and it's otherwise too close to tell if one is within that margin. Signs are counted likewise. A percentage is null where the mean size is within the margin. Agreement between methods doesn't show that they're right.", "quantities": [{"quantity": "the binding energy against the free atoms or radicals, in eV, with the Fermi level at mid-gap in amorphous InGaZnO₄", "methods_and_checks": ["Plane-wave PAW DFT, with waves that fade out about a cutoff of 510 eV and end at 561, the one k-point (¼, ¼, ¼) and 0.01 eV of Gaussian smearing. The meta-GGA r²SCAN and the screened hybrid HSE06 each relaxed all the atoms, at a fixed lattice. The learned potential PET-MAD proposed the forms. Each defect is in its lowest held charge, and a group such as OH is whole unless a note says otherwise. A layer's band edges are calculated apart, in the same functional on a k-mesh, and lined up by the potential at its inner atoms. They are the bulk material's, and lack a thin layer's confinement, though a monolayer's are those of the lone sheet. A crystal's have r²SCAN's shift from spin–orbit coupling, which nothing else has, and a glass's lie in the tails of its bands. Against 10 measured activation energies of H₂'s reaction with dangling bonds and of the H's loss, with zero-point terms, HSE06 was 0.35 eV off on average (16% of their size). That missed our marks, but beat predicting no change between like cases. The others' mean misses were: HISS 0.36 eV (17%), r²SCAN 0.39 eV (18%). At the Si and Ge of a channel, its barriers counted from H₂ in the gas were on average 0.33 eV too low (21%), and its energies to free an H atom 0.48 eV too high (18%). Some of the measured barriers count from H₂ dissolved in the oxide, which could move that first error by 0.1 eV (6%) either way. Those are all in Si, SiGe, SiC or SiO₂, and no other material's, passivant's or step's energy was checked. r²SCAN's anharmonic X–H stretches were on average 2.6% from 12 measured ones, some of them on free surfaces. That failed our check, as it did no better between like cases than predicting no change. Against 10 measured levels of dangling bonds at Si and SiC under SiO₂, HSE06 was 0.58 eV off on average (28% of the gap). That failed our check, as it did no better between like cases than predicting no change. On Si its +1/0 levels were on average 0.31 eV too low (28%), and its 0/−1 levels 0.13 eV too high (12%). On SiC those of a C adatom over a second-layer C, which may not be the measured centre, were 2.01 eV too high (62%). Against 46 measured levels of main-group defects in bulk crystals, placed in the middle of such stacks' channels, HSE06 gave a value for 43, and was 0.13 eV off on average (7% of the gap). That missed our marks, but beat predicting no change between like cases. Against 24 measured levels of transition metals placed likewise, HSE06 was 0.18 eV off on average (13% of the gap). That passed our check. Against 9 measured levels in insulators, which are less surely assigned, HSE06 gave a value for 7, and was 0.54 eV off on average (8% of the insulator's calculated gap), mostly too low. That missed our marks, but beat predicting no change between like cases. Against 36 measured valence offsets at insulators, HSE06 was 0.73 eV off on average (36% of their size), mostly too low. That missed our marks, but beat predicting no change between like cases. HSE06's isotropic hyperfine couplings were a median of 22% from 9 measured ones. That missed our marks, but beat predicting no change between like cases. For amorphous SiO₂ on amorphous InGaZnO₄, the HSE06 barrier for holes from amorphous InGaZnO₄ into amorphous SiO₂, as a mean over its interfaces, is 0.81 eV (51%) under one laboratory's measurement."], "members": [{"member": "at a depth of 1.3 Å (O123, which was bonded to two In and one Ga)", "note": "At mid-gap HSE06 has the charge +2 when bare, and +1 with the passivant. Bare: In charge +1 the atoms ended in different forms in HSE06 and r²SCAN, so part of their difference is one of structure.", "HSE06": 1.97, "HISS": 2.03, "r²SCAN": 2.57}, {"member": "at a depth of 2.2 Å (O130, which was bonded to one Ga, one In and one Zn)", "note": "At mid-gap HSE06 has the charge +2 when bare, and +1 with the passivant.", "HSE06": 2.63, "HISS": 2.63, "r²SCAN": 3.35}, {"member": "at a depth of 3.3 Å (O178, which was bonded to two Zn, one Ga and one In)", "note": "At mid-gap HSE06 has the charge +2 when bare, and +1 with the passivant. Bare: In HSE06 these atoms have left their sites in the clean stack, by up to 3.6 Å: in charge 0, Ga11 and Zn41. The energies and levels of such a charge include that rearrangement. Bare: In charge +1 the atoms ended in different forms in HSE06 and r²SCAN, so part of their difference is one of structure. Bare: In HSE06's charge +2 and +1 the stack has rebonded well beyond the defect, and an atom over 5 Å away has moved by over 1 Å. Its energy and levels include that rearrangement. With the passivant: In HSE06 these atoms have left their sites in the clean stack, by up to 1.6 Å: in charge +1, Zn49. The energies and levels of such a charge include that rearrangement.", "HSE06": 0.67, "HISS": 0.88, "r²SCAN": 1.14}, {"member": "at a depth of 6.4 Å (O231, which was bonded to one Ga, one In and one Zn)", "note": "At mid-gap HSE06 has the charge +2 when bare, and +1 with the passivant. Bare: In r²SCAN charge +2 lies 0.51 eV lower, by its relaxation alone, once the defect has moved to a site nearby, which isn't counted here. ", "HSE06": 1.99, "HISS": 2.09, "r²SCAN": 2.63}], "agreement": {"margin": 0.05, "all methods": {"on_each_member's_sign": {"agree": 4, "disagree": 0}, "on_each_pair's_order": {"agree": 5, "disagree": 0, "too_close_to_tell": 1}}, "HISS against HSE06": {"on_each_member's_sign": {"agree": 4, "disagree": 0}, "on_each_pair's_order": {"agree": 5, "disagree": 0, "too_close_to_tell": 1}, "mean_difference": 0.0925, "mean_absolute_difference_as_percent_of_the_mean_size": 5.1, "mean_absolute_difference_in_changes_between_members_as_percent_of_their_mean_size": 11.4}, "r²SCAN against HSE06": {"on_each_member's_sign": {"agree": 4, "disagree": 0}, "on_each_pair's_order": {"agree": 5, "disagree": 0, "too_close_to_tell": 1}, "mean_difference": 0.607, "mean_absolute_difference_as_percent_of_the_mean_size": 33.5, "mean_absolute_difference_in_changes_between_members_as_percent_of_their_mean_size": 13.4}}}, {"quantity": "the energy that passivation takes up, in eV, with atoms exchanged with their elements and the Fermi level at mid-gap in amorphous InGaZnO₄", "methods_and_checks": ["Plane-wave PAW DFT, with waves that fade out about a cutoff of 510 eV and end at 561, the one k-point (¼, ¼, ¼) and 0.01 eV of Gaussian smearing. The meta-GGA r²SCAN and the screened hybrid HSE06 each relaxed all the atoms, at a fixed lattice. The learned potential PET-MAD proposed the forms. Each defect is in its lowest held charge, and a group such as OH is whole unless a note says otherwise. A layer's band edges are calculated apart, in the same functional on a k-mesh, and lined up by the potential at its inner atoms. They are the bulk material's, and lack a thin layer's confinement, though a monolayer's are those of the lone sheet. A crystal's have r²SCAN's shift from spin–orbit coupling, which nothing else has, and a glass's lie in the tails of its bands. Against 10 measured activation energies of H₂'s reaction with dangling bonds and of the H's loss, with zero-point terms, HSE06 was 0.35 eV off on average (16% of their size). That missed our marks, but beat predicting no change between like cases. The others' mean misses were: HISS 0.36 eV (17%), r²SCAN 0.39 eV (18%). At the Si and Ge of a channel, its barriers counted from H₂ in the gas were on average 0.33 eV too low (21%), and its energies to free an H atom 0.48 eV too high (18%). Some of the measured barriers count from H₂ dissolved in the oxide, which could move that first error by 0.1 eV (6%) either way. Those are all in Si, SiGe, SiC or SiO₂, and no other material's, passivant's or step's energy was checked. r²SCAN's anharmonic X–H stretches were on average 2.6% from 12 measured ones, some of them on free surfaces. That failed our check, as it did no better between like cases than predicting no change. Against 10 measured levels of dangling bonds at Si and SiC under SiO₂, HSE06 was 0.58 eV off on average (28% of the gap). That failed our check, as it did no better between like cases than predicting no change. On Si its +1/0 levels were on average 0.31 eV too low (28%), and its 0/−1 levels 0.13 eV too high (12%). On SiC those of a C adatom over a second-layer C, which may not be the measured centre, were 2.01 eV too high (62%). Against 46 measured levels of main-group defects in bulk crystals, placed in the middle of such stacks' channels, HSE06 gave a value for 43, and was 0.13 eV off on average (7% of the gap). That missed our marks, but beat predicting no change between like cases. Against 24 measured levels of transition metals placed likewise, HSE06 was 0.18 eV off on average (13% of the gap). That passed our check. Against 9 measured levels in insulators, which are less surely assigned, HSE06 gave a value for 7, and was 0.54 eV off on average (8% of the insulator's calculated gap), mostly too low. That missed our marks, but beat predicting no change between like cases. Against 36 measured valence offsets at insulators, HSE06 was 0.73 eV off on average (36% of their size), mostly too low. That missed our marks, but beat predicting no change between like cases. HSE06's isotropic hyperfine couplings were a median of 22% from 9 measured ones. That missed our marks, but beat predicting no change between like cases. For amorphous SiO₂ on amorphous InGaZnO₄, the HSE06 barrier for holes from amorphous InGaZnO₄ into amorphous SiO₂, as a mean over its interfaces, is 0.81 eV (51%) under one laboratory's measurement."], "members": [{"member": "at a depth of 1.3 Å (O123, which was bonded to two In and one Ga)", "note": "At mid-gap HSE06 has the charge +2 when bare, and +1 with the passivant. Bare: In charge +1 the atoms ended in different forms in HSE06 and r²SCAN, so part of their difference is one of structure.", "HSE06": -0.66, "HISS": -0.83, "r²SCAN": -1.28}, {"member": "at a depth of 2.2 Å (O130, which was bonded to one Ga, one In and one Zn)", "note": "At mid-gap HSE06 has the charge +2 when bare, and +1 with the passivant.", "HSE06": -1.33, "HISS": -1.42, "r²SCAN": -2.06}, {"member": "at a depth of 3.3 Å (O178, which was bonded to two Zn, one Ga and one In)", "note": "At mid-gap HSE06 has the charge +2 when bare, and +1 with the passivant. Bare: In HSE06 these atoms have left their sites in the clean stack, by up to 3.6 Å: in charge 0, Ga11 and Zn41. The energies and levels of such a charge include that rearrangement. Bare: In charge +1 the atoms ended in different forms in HSE06 and r²SCAN, so part of their difference is one of structure. Bare: In HSE06's charge +2 and +1 the stack has rebonded well beyond the defect, and an atom over 5 Å away has moved by over 1 Å. Its energy and levels include that rearrangement. With the passivant: In HSE06 these atoms have left their sites in the clean stack, by up to 1.6 Å: in charge +1, Zn49. The energies and levels of such a charge include that rearrangement.", "HSE06": 0.64, "HISS": 0.33, "r²SCAN": 0.16}, {"member": "at a depth of 6.4 Å (O231, which was bonded to one Ga, one In and one Zn)", "note": "At mid-gap HSE06 has the charge +2 when bare, and +1 with the passivant. Bare: In r²SCAN charge +2 lies 0.51 eV lower, by its relaxation alone, once the defect has moved to a site nearby, which isn't counted here. ", "HSE06": -0.68, "HISS": -0.89, "r²SCAN": -1.33}], "agreement": {"margin": 0.05, "all methods": {"on_each_member's_sign": {"agree": 4, "disagree": 0}, "on_each_pair's_order": {"agree": 5, "disagree": 0, "too_close_to_tell": 1}}, "HISS against HSE06": {"on_each_member's_sign": {"agree": 4, "disagree": 0}, "on_each_pair's_order": {"agree": 5, "disagree": 0, "too_close_to_tell": 1}, "mean_difference": -0.195, "mean_absolute_difference_as_percent_of_the_mean_size": 23.6, "mean_absolute_difference_in_changes_between_members_as_percent_of_their_mean_size": 11.8}, "r²SCAN against HSE06": {"on_each_member's_sign": {"agree": 4, "disagree": 0}, "on_each_pair's_order": {"agree": 5, "disagree": 0, "too_close_to_tell": 1}, "mean_difference": -0.62, "mean_absolute_difference_as_percent_of_the_mean_size": 74.9, "mean_absolute_difference_in_changes_between_members_as_percent_of_their_mean_size": 13.2}}}]}